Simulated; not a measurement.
{"formula": "K2LiAlP2", "space_group": "Ibam", "property": "point defect", "of": {"defect": "Al on Li's site"}, "method": {"name": "HSE06 supercell at one k-point, with the atoms held where r²SCAN left them after a search in PBEsol, and corrected for its size", "program": "VASP 6.6.1, with our DFT code for the band gap and the permittivities, and pydefect 0.10.1 for the correction"}, "notes": ["Charges from +2 to −2 were calculated, in a supercell of 60 atoms whose images lie 12.1 Å apart. There, at one mean-value k-point, away from Γ, VASP relaxed 18 defect structures with PBEsol, and then, with r²SCAN, the best at each charge that the defect held. A relaxation stops, often at its first step in the second functional, once it is predicted to gain under 4 meV more in the first or 8 meV in the second, and that gain is counted. One that runs out of steps may have up to 50 meV left. The size correction (after Kumagai and Oba) uses a static permittivity of 8.3 to 11.1 by axis.", "Only the nearest neighbours are listed, so longer bonds may be left out.", "The remaining notes are on the crystal's structure and ground state.", "The gap in r²SCAN is typically 20 to 30% too narrow, by our tests."], "caution": "Some of these results are doubtful; see the notes after them.", "values": {"host_band_gap_eV": 2.64, "stable_charges": [2, 1, 0], "transition_levels": [{"charges": "+2/+1", "above_valence_band_eV": 1.84, "below_conduction_band_eV": 0.81}, {"charges": "+1/0", "above_valence_band_eV": 2.14, "below_conduction_band_eV": 0.51}]}, "structure": {"cell": {"a": 6.145, "b": 14.741, "c": 6.092}, "sites": [["K", "8j", 0.2265, 0.1741, 0], ["Li", "4a", 0, 0, 0.25], ["Al", "4b", 0.5, 0, 0.25], ["P", "8j", 0.2207, 0.4114, 0]], "relaxed_in": "r²SCAN", "starting_structure": "a calculated one from the Materials Project"}, "ground_state": {"method": "r²SCAN", "program": "our DFT code", "energy_above_hull_meV_per_atom": 0, "magnetic_order": "none"}, "notes_on_the_results": {"notes": ["VASP then ran HSE06 on four of the defect's structures and on the perfect cell, with the atoms held. Those are the states that were stable in r²SCAN or might become so, and the hybrid hasn't tested any other charge. The valence-band top is the perfect cell's highest level, moved by r²SCAN's step from its k-point to the true top, and the gap of 2.6 eV is HSE06's by our DFT code.", "As the Fermi level rises through the gap, the defect's charge goes from +2 to +1, then 0. (+2/+1) lies 1.84 eV above the valence-band top and 0.81 eV below the conduction-band bottom. (+1/0) lies 2.14 eV above the valence-band top and 0.51 eV below the conduction-band bottom. No negative state was found to be stable in the gap (though the crossing (0/−1) lies only 0.07 eV inside the conduction band).", "Counting from the valence-band top, the study from r²SCAN's energies, in the same gap, has (+2/+1) at 1.86 eV; (+1/0) at 2.32 eV.", "At a charge of +2, it has 4 P at 2.47 Å, 2 Li at 3.11 Å and 2 Al at 3.11 Å, where Li had 4 P at 2.64 Å, 2 Li at 3.05 Å and 2 Al at 3.07 Å. At a charge of +1, with one unpaired electron, it has 4 P at 2.50 Å, 2 Li at 3.12 Å and 2 Al at 3.12 Å, where Li had 4 P at 2.64 Å, 2 Li at 3.05 Å and 2 Al at 3.07 Å. At a charge of 0, it has 4 P at 2.56 Å, 2 Li at 3.12 Å and 2 Al at 3.14 Å, where Li had 4 P at 2.64 Å, 2 Li at 3.05 Å and 2 Al at 3.07 Å.", "In r²SCAN another spin lay about as low at a charge of 0. The hybrid wasn't run with that spin, so such a charge may be more stable than it seems here.", "HSE06 often makes so wide a gap too narrow, by a few tenths of an eV or, in the widest, by over 2 eV, so levels may lie further from one edge or both than is given, and one just inside the true gap may be missed."], "on_the_method": {"known_error": "This sort of defect wasn't checked systematically, but donors' levels deeper than 0.1 eV were 0.3 eV from measured ones on average, and anion vacancies' 0.5 eV."}}, "run_times": {"this_property": ["Our DFT code, r²SCAN single point (12 atoms, 32 k-points): 4 s on 4 vCPUs (AMD EPYC).", "Our DFT code, HSE06 single point with band energies (12 atoms, 32 k-points, bands at 8 k-points): 2.7 min on 16 vCPUs (Intel Xeon).", "Our DFT code, r²SCAN single point with band energies (12 atoms, 64 k-points, bands at 4 k-points): 10 s on 4 vCPUs (Intel Xeon).", "Our DFT code, r²SCAN DFPT Γ-point phonons, permittivity and Born charges with their ground state (12 atoms, 64 k-points, further k-points of its own for the field's response): 33 s on 4 vCPUs (AMD EPYC).", "pydefect, finite-size charge corrections, 19 runs: 1 to 4 s each on 4 vCPUs (AMD EPYC), summing to 46 s.", "Its runs, timed or not, include those on the perfect crystal, and the semilocal search for the defect's structures."]}}